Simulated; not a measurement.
{"formula": "CmMnAsO", "space_group": "P4/nmm", "property": "magnetic ordering temperature, exchange couplings and magnons", "method": {"name": "r²SCAN fit to collinear orders' energies, with a classical Monte Carlo", "program": "The DFT code and UppASD 6.0.2", "known_error": "On insulators in our tests, it came within a quarter of the measured ordering temperature for 8 of 17, and was mostly too high."}, "notes": ["These values belong to the calculated collinear order, which may well not be the real one, and another order would have others.", "The couplings are from the energies of collinear orders, with the relaxed crystal held. 14 runs were made, in cells of up to 16 atoms. The k-meshes have 64 to 128 points.", "The Curie–Weiss temperature is much rougher than an ordering temperature, and can have the wrong sign where couplings compete.", "For Cr, Mn, Fe and Ni, r²SCAN's couplings are about 1.2 to 2.2 times too strong (judging by Alaei et al., arXiv:2504.15764). Classical spins order too low, which partly hides that in the temperature.", "The remaining notes are on the crystal's structure and ground state.", "Nearly all the compounds of Cm from which the hull is built are copies of like elements' compounds, so a missing competing phase is likelier than usual.", "r²SCAN can choose the wrong magnetic order, or give one to a crystal that really has none."], "caution": "Some of these results are doubtful; see the notes after them.", "values": {"neel_temperature_K": null}, "structure": {"origin_choice": 2, "cell": {"a": 4.019, "c": 8.885}, "sites": [["Cm", "2c", 0.25, 0.25, 0.3688], ["Mn", "2a", 0.75, 0.25, 0], ["As", "2c", 0.25, 0.25, 0.8273], ["O", "2b", 0.75, 0.25, 0.5]], "relaxed_in": "r²SCAN", "starting_structure": "a guess, made by putting other elements into another crystal's structure, with its cell estimated from like compounds, by learned potentials and a fit to DFT's volumes"}, "ground_state": {"method": "r²SCAN", "program": "dft", "energy_above_hull_meV_per_atom": 0, "magnetic_order": "antiferromagnetic", "kind_of_order_is_decided_in_this_method": false}, "notes_on_the_results": {"notes": ["Because of the f moments of Cm, none of the figures below is given as a value.", "They are fitted to E = −Σ J e·e over pairs of unit vectors, so a positive J favours parallel spins. There are 7 couplings, out to 5.7 Å, which take in those of longer bonds. The fit has no separate term for one bond within that reach, at 5.68 Å, so its coupling is either missing or taken in by others. The fit misses the energies by 0.83 meV per spin, where those energies span 290 meV per spin. The spins are Cm 7.0 and Mn 4.2 μB, by the orders' net moments. Spin–orbit coupling is left out, and the functional describes the f moments of Cm badly, so what follows may be far from the truth.", "The chief couplings in meV, each with the first atom's number of such neighbours and how their spins lie: Mn–Mn −129.0 (4 at 2.84 Å, opposed), −33.9 (4 at 4.02 Å, parallel); Cm–Cm −6.4 (4 at 3.68 Å, opposed), −3.0 (4 at 4.02 Å, parallel), +3.7 (4 at 5.68 Å, parallel); Cm–Mn −7.8 (4 at 3.84 Å, half opposed), −1.6 (8 at 5.56 Å, half opposed).", "All of one atom's couplings add up to: Cm +28.6, Mn +381 meV. In such a sum each counts as positive where it favours this order. In the model, parallel spins lie 293 meV per spin above this order, with the structure held.", "Cooled in UppASD, the model ends in a spiral or canted state, 0.45 meV per spin below this order. That gain is 0.4% of the cooled state's energy. In that state the Cm–Mn pairs at 3.84 Å that are parallel in this order have a mean cosine of −0.04, and the Cm–Mn pairs at 3.84 Å that are opposed in this order have a mean cosine of −0.04. The gain is under twice what the fit misses its own energies by, so it doesn't show which state is really lower.", "In a classical Monte Carlo (UppASD) the cooled state orders at 426 K, against 1470 K in mean field. That state isn't the collinear order that was calculated, but is nearly level with it and has no net moment either. Couplings that oppose this order cancel 32% of those that favour it. The Monte Carlo's figure is sensitive to errors in that share. The Curie–Weiss temperature is −893 K for these classical spins.", "With the same couplings, quantum spins that all had one S would have mean-field and Curie–Weiss temperatures (S + 1)/S times as large as these classical ones. But the model's moments differ in size, and if the real spins do too, no such factor holds.", "The remaining notes are on the crystal's structure and ground state.", "Without a U, the gap in r²SCAN of a compound with moments on an open d shell can be several times too narrow.", "Its orders lie further apart than couplings of spins could put them, mostly by their fillings of the 5f orbitals, so the order is in doubt."]}, "run_times": {"this_property": ["r²SCAN single point, 11 runs (spin-polarised): from 38 s (8 atoms, 128 k-points) to 2.2 min (16 atoms, 64 k-points) on 4 vCPUs (Intel Xeon), summing to 15 min.", "r²SCAN single point, 3 runs (16 atoms, spin-polarised): from 18 s (72 k-points) to 39 s (64 k-points) on 16 vCPUs (Intel Xeon), summing to 85 s.", "UppASD, classical Heisenberg Monte Carlo temperature scan with the model's ground state (4 spins and 44 couplings per cell, supercells of some thousands of spins): 1.8 min on 16 vCPUs (AMD EPYC).", "Together these used 1.9 vCPU-hours."]}}